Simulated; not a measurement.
{"step": "MoCl3* → MoCl2* + Cl*", "face": "hexagonal MoSi₂(10-11)", "about": "Part of a network of reactions for the thermal atomic layer deposition of MoSi2 on itself. The slab was cut from the crystal at rev-vdW-DF2's lattice (a = 4.612, c = 6.600 Å), and is 6.8 Å thick, with its lowest 45% of atoms held and Si outermost. In rev-vdW-DF2 it had the lowest surface energy, by only 0.7%, of 24 endings of 6 low-index faces that aren't polar, each in its smallest cell, at chemical potentials midway between those of the film's equilibria with its two neighbouring solids. In rev-vdW-DF2's tests of this slab with Cl, CO and an adatom, a finer k-mesh than the energies' moved an energy of adsorption by up to 0.02 eV (1.5%), a wider cell (where the site was the same) by 0.02 eV (1.3%), and more held layers by 0.03 eV (2.0%), where the percentages are of those energies' mean size. The solid MoSi2 of a cycle's reactions is the usual form, against which this one's static energy is +0.028 eV an atom in rev-vdW-DF2. The film is taken to be this form of the crystal, though it may grow in another, or be amorphous.", "method": "Plane-wave PAW DFT in our DFT code. rev-vdW-DF2 made the structures and vibrations, from starts that learned potentials proposed, and r²SCAN+rVV10, optB88-vdW and RPBE are single points on those structures. optB88-vdW is close kin to rev-vdW-DF2, so their agreement shows little, and RPBE has no dispersion, so it binds large fragments too weakly. A star marks what is adsorbed. Each fragment is alone in its cell on a clean face, where a film that grows is crowded and rough. Energies are electronic, with no zero-point energy unless they say so. The slab is Mo18Si42, with its lowest 27 atoms held, in a cell of 1.07 nm² by 22.5 Å, with a dipole correction. Its k-mesh is 2×2 shifted for structures and 3×3 for energies, which are extrapolated from a Gaussian smearing of 0.2 eV. Each energy had a search for lower electronic states. rev-vdW-DF2's also tested for a magnet, and the other methods have spin only where it found one. Wavenumbers are with the slab held still, so by the reduced mass the stretch of a bond to one of its atoms is too low, by up to about half where that atom is much the lighter. Reactants and products are each at their lowest found, and apart, from runs that aren't among those timed here. Atoms count as bonded within 1.22 times the sum of their covalent radii plus 0.1 Å, and hollows of different stacking aren't told apart.", "search": "The learned potential PET-MAD began 18 scans and 40 guesses with the bonds half made, and refined the lowest, which it also tried at 24 other places. Another learned potential climbed from 32 copies of the lowest tops. A second search began from a low pose of MoCl3* that DFT had relaxed, and DFT also tried pulling that apart. DFT tried 3 of the lowest paths, and a lower one may exist. Moves between sites and conformers are taken to be faster than the step. One calculator jumped between all these structures, which is the likely cause of any warning on its trajectory's energy.", "known_errors": ["Against 15 barriers of small molecules on Ru, Rh, Ir and NiAl, derived from measurements (three are those of functionals that match molecular beams, one of them RPBE), the mean absolute error was 0.41 eV (46% of the mean size) in rev-vdW-DF2, 0.50 (55%) in r²SCAN+rVV10, 0.35 (39%) in optB88-vdW and 0.16 (18%) in RPBE. On average rev-vdW-DF2 put the 7 from the gas 0.56 eV (77%) too low, the 5 splittings on the surface 0.29 eV (31%) too low and the 3 recombinations 0.28 eV (22%) too high. In rev-vdW-DF2, 29 differences between them of over 0.2 eV (0.87 on average) were 58% off, and 86% had the right sign. So rev-vdW-DF2 missed our pass mark (0.2 eV and 25%, with differences under 50% off and 85% right in sign). RPBE met it. Trends between faces are barely tested. No measured case had a halogen, a precursor or a large ligand, or was on Mo or a silicide.", "In all 26 whole reactions that were checked against tabulated enthalpies (of metal halides, carbonyls and RuO₄), all four methods put the way from the gaseous precursor to the film too far uphill, by a mean 1.6 to 1.9 eV a molecule (47% to 57% of the mean size). Their spread doesn't show this error, and how it's shared among the steps is unknown.", "A random 162 steps were searched again on PET-MAD alone, about three times as hard and from another seed. In rev-vdW-DF2 its top was over 0.1 eV lower (about 14% of a typical barrier) in 24, and that much higher in 11. Only 10 of the lower ones were converged saddles that lead to the products, and those were at most 0.5 eV lower.", "As a test of the program alone, VASP made r²SCAN+rVV10 single points on the same structures for 1099 steps of smaller fragments without spin. Its barriers differed from our DFT code's by a mean 0.004 eV (0.6% of their mean size), and by at most 0.03."], "outcome": "On the lowest proposed path DFT found no saddle, and its start relaxed straight to the products. The top is no stationary point: DFT relaxed it with its reacting coordinates held where PET-MAD's path was highest, and with springs on any other bond within the adsorbate that was about to part.", "top_above_the_reactants_eV": {"r²SCAN+rVV10": 0.3, "optB88-vdW": 0.3, "RPBE": 0.01}, "reaction_energy_eV": {"rev-vdW-DF2": -0.58, "r²SCAN+rVV10": -0.9, "optB88-vdW": -0.54, "RPBE": -0.8, "range": "0.36 eV, 51% of their mean size (0.36 eV without RPBE)", "signs": "agree"}, "rates": {"about": "By transition-state theory, at kT/h over the highest in free energy of the top and the two sides, with no tunnelling, diffusion or count of equivalent paths. Where two fragments meet, a constant is per site, and is to be multiplied by both coverages. The adsorbate's atoms vibrate harmonically on a rigid slab, with imaginary modes and those under 50 cm⁻¹ raised to that, which understates the entropy of what is loosely bound.", "°C": [200, 300, 400], "forward": {"rev-vdW-DF2_zero_point_change_to_the_top_eV": -0.01, "rev-vdW-DF2_prefactor_over_the_top_at_300_°C_per_s": "9.8e+12", "log10_rate_constant_per_s": {"rev-vdW-DF2": [10.0, 10.5, 10.9], "r²SCAN+rVV10": [9.9, 10.4, 10.8], "optB88-vdW": [9.9, 10.5, 10.9], "RPBE": [12.9, 12.9, 13.0], "range": [3.0, 2.5, 2.2], "range_without_RPBE": [0.1, 0.1, 0.1]}}, "backward": {"rev-vdW-DF2_zero_point_change_to_the_top_eV": -0.01, "rev-vdW-DF2_prefactor_over_the_top_at_300_°C_per_s": "6.0e+12", "log10_rate_constant_per_s": {"rev-vdW-DF2": [3.6, 5.2, 6.4], "r²SCAN+rVV10": [0.2, 2.4, 3.9], "optB88-vdW": [4.0, 5.6, 6.7], "RPBE": [4.2, 5.8, 6.8], "range": [4.0, 3.4, 2.9], "range_without_RPBE": [3.8, 3.2, 2.8]}}}, "in_rev-vdW-DF2": {"apart": {"MoCl3*": "Mo to 2 Mo and 3 Si; Cl to 1 Si; Cl to 1 Mo and 1 Si", "MoCl2*": "Mo to 2 Mo and 3 Si; Cl to 1 Si", "Cl*": "Cl to 1 Mo and 1 Si"}, "along_the_path": {"top": {"eV_against_the_top_on_the_structures_mesh": 0.0, "parting_Mo1–Cl4_Å": 3.14, "bonded": "Mo to 1 Mo and 4 Si; Cl to 1 Si"}, "after": {"parting_Mo1–Cl4_Å": 3.67, "bonded": "Mo to 1 Mo and 4 Si; Cl to 1 Si"}}, "at_the_top": {"bonds_to_the_slab_Å": {"Mo1–Si(s)": [2.46, 2.54, 2.58, 2.59], "Mo1–Mo(s)": [3.15], "Cl4–Si(s)": [2.16]}, "own_bonds_Å": {"Mo1–Cl2": 2.3, "Mo1–Cl3": 2.31}, "bader_charge_e": -0.8, "bader_charges_e": {"Mo1": 0.88, "Cl2": -0.49, "Cl3": -0.51, "Cl4": -0.68}, "work_function_eV": {"clean": 5.07, "with_it": 5.63}, "d_band_centre_of_the_bonded_atoms_when_clean_eV": -0.28, "largest_move_of_a_slab_atom_Å": 0.31, "wavenumbers_cm-1": "5i 62 63 68 90 102 118 180 209 279 341 360", "structure_Å": "Mo1 0.00 0.00 1.09; Cl2 1.31 -1.28 2.48; Cl3 -0.90 1.87 2.11; Cl4 -2.01 -2.18 2.12; Mo(s) 0.04 1.34 -1.76; Si(s) 1.00 -1.02 -1.00; Si(s) -2.05 0.09 -0.49; Si(s) -1.08 -2.15 0.17; Si(s) 1.87 1.19 0.01"}}, "notes_on_the_results": {"doubts": ["MoCl3* moves an atom of the slab by 0.91 Å, so it doesn't simply lie on the face as that was cut."]}, "run_times": ["a search for a fragment's poses with the learned potential PET-MAD (64 atoms): 756 s on 16 vCPUs (Intel Xeon).", "a search for a step's saddles with the learned potential PET-MAD, 2 runs (64 atoms): 783 to 1,483 s each on 16 vCPUs (AMD EPYC, Intel Xeon).", "rev-vdW-DF2 search for a saddle and its ends in our DFT code, with the learned potential PET-MAD choosing the steps, 4 runs (64 atoms): 440 to 1,780 s each on 16 vCPUs (AMD EPYC, Intel Xeon).", "rev-vdW-DF2 relaxation of a slab in our DFT code (60 atoms): 35 s on 16 vCPUs (Intel Xeon).", "rev-vdW-DF2 single point on a slab in our DFT code, with a search for lower electronic states, 3 runs (60 to 64 atoms): 17 to 222 s each on 16 vCPUs (AMD EPYC, Intel Xeon).", "r²SCAN+rVV10 single point on a slab in our DFT code, with a search for lower electronic states, 2 runs (60 to 64 atoms): 61 to 113 s each on 16 vCPUs (AMD EPYC).", "optB88-vdW single point on a slab in our DFT code, with a search for lower electronic states, 2 runs (60 to 64 atoms): 20 to 101 s each on 16 vCPUs (AMD EPYC, Intel Xeon).", "RPBE single point on a slab in our DFT code, with a search for lower electronic states, 2 runs (60 to 64 atoms): 25 to 34 s each on 16 vCPUs (AMD EPYC, Intel Xeon).", "searches for saddles and their ends with a learned potential, and not DFT (64 atoms): 42 s on one shared H100.", "rev-vdW-DF2 force constants of an adsorbate by finite differences in our DFT code (64 atoms): 231 s on 16 vCPUs (Intel Xeon)."]}